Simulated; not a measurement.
{"material": "amorphous Lu₀.₈Ti₀.₂O₁.₆ on Si", "family": "amorphous insulators on silicon, germanium and other cubic channels", "design": {"channel": "Si", "host": "Lu", "guest": "Ti", "share": 0.2, "nitrogen": 0}, "what": "one cell of amorphous Lu₀.₈Ti₀.₂O₁.₆", "formula": "Lu32Ti8O64", "method": "Quenched from the melt with the learned potential PET-MAD, which also gave the vibrations, and relaxed with its cell in r²SCAN (our DFT code). The gap with vibrations is from one snapshot, so its difference from the gap at rest is noisy. A gap is at Γ. It passes over one filled level for every 20 anions, and up to as many empty ones that are spread over fewer than ten atoms. The optical permittivity is from r²SCAN in VASP.", "check_against_measurements": {"summary": "This method failed its check, against internal photoemission from one group on 12 channels and photoemission from seven groups on silicon. Between channels, a change in the insulator's conduction edge over the channel's valence edge was 0.68 eV off (root mean square), where 0.5 was allowed and predicting no change gives 0.70. A change of insulator was 0.69 eV off for electrons, against 0.64, and 0.87 for holes, against 0.92. Without silica, both were about twice as far off as predicting no change. Against internal photoemission, the conduction edges of insulators other than silica lay 0.5 eV too low on silicon, on average, and 0.5 eV too high on germanium. Barriers for holes were 0.7 eV too high on average, and Al₂O₃'s and HfO₂'s on silicon 0.9 to 2.3 eV too high. Nine of the alloy channels weren't compared, SiGe among them. The channel's gap, which the barrier for electrons subtracts, is unchecked, as are the density, the permittivity and the bonds.", "properties": {}}, "caveats": ["By our own rule, a cell is partly crystallised if its cations' strongest Bragg peak is over half a perfect crystal's. Glassy ones have 0.15 to 0.4 of it, and some lie between.", "The hybrid's gaps of these glasses can miss those of real films by about 2 eV either way. Silica's is 9.9 eV against a measured 8.9 (Afanas'ev and Stesmans, 2000)."], "quench_ps": 14.4, "partly_crystallised": false, "density_g_cm3": 8.443, "optical_permittivity_zz": 3.972, "gap_ev": {"r2scan": 3.628, "hse06": 4.981, "dielectric_dependent_pbe0": 5.762, "dielectric_dependent_pbe0_with_vibrations": 5.58}, "cations": {"Lu": {"anions_around": 6.531, "median_bond_angstrom": 2.26}, "Ti": {"anions_around": 5.125, "median_bond_angstrom": 1.901}}, "largest_force_left_ev_angstrom": 0.048, "structure_from_learned_potential": {"lattice_angstrom": [[11.114, 0.0, 0.0], [0.0, 11.114, 0.0], [0.0, 0.0, 11.114]], "sites_fractional": [["Lu", 0.4261, 0.4881, 0.6066], ["O", 0.7512, 0.7957, 0.5088], ["O", 0.632, 0.3619, 0.3226], ["Lu", 0.9934, 0.4208, 0.5437], ["Ti", 0.7447, 0.7121, 0.2099], ["O", 0.3869, 0.3308, 0.4903], ["O", 0.0903, 0.5615, 0.6642], ["Ti", 0.7352, 0.6408, 0.4695], ["O", 0.1688, 0.6094, 0.9363], ["O", 0.0449, 0.9518, 0.2702], ["O", 0.1097, 0.8382, 0.7646], ["Ti", 0.5546, 0.5705, 0.938], ["O", 0.242, 0.375, 0.972], ["O", 0.8331, 0.8246, 0.7715], ["Lu", 0.1028, 0.3043, 0.1024], ["Lu", 0.8015, 0.9955, 0.844], ["Ti", 0.5518, 0.3939, 0.1808], ["O", 0.6465, 0.1957, 0.5243], ["Lu", 0.2503, 0.2397, 0.6118], ["Lu", 0.5201, 0.2312, 0.3974], ["O", 0.4712, 0.9711, 0.6313], ["Lu", 0.3355, 0.1206, 0.1193], ["Lu", 0.1263, 0.1231, 0.3503], ["O", 0.6014, 0.5887, 0.5679], ["O", 0.487, 0.2446, 0.1777], ["O", 0.9781, 0.3458, 0.9351], ["O", 0.88, 0.582, 0.836], ["Lu", 0.1088, 0.0018, 0.9029], ["O", 0.7012, 0.35, 0.1005], ["O", 0.3517, 0.7314, 0.1837], ["O", 0.9805, 0.1925, 0.2146], ["O", 0.8807, 0.3073, 0.4382], ["Lu", 0.1896, 0.6632, 0.531], ["Lu", 0.4977, 0.8313, 0.0338], ["O", 0.0727, 0.7077, 0.2115], ["Ti", 0.0191, 0.5703, 0.259], ["O", 0.0524, 0.3107, 0.7048], ["O", 0.7336, 0.048, 0.671], ["Lu", 0.1326, 0.9452, 0.5992], ["Lu", 0.4631, 0.6704, 0.3287], ["O", 0.4222, 0.4878, 0.2349], ["Lu", 0.8473, 0.1478, 0.5337], ["Lu", 0.7199, 0.5104, 0.7207], ["Lu", 0.9131, 0.0215, 0.1535], ["Ti", 0.9257, 0.2573, 0.7993], ["O", 0.0053, 0.0432, 0.4984], ["Lu", 0.8448, 0.4724, 0.0103], ["O", 0.6886, 0.4777, 0.9087], ["O", 0.2355, 0.887, 0.0002], ["Lu", 0.644, 0.9627, 0.5237], ["Lu", 0.7656, 0.7337, 0.9195], ["Lu", 0.3002, 0.5467, 0.0722], ["Lu", 0.3751, 0.9522, 0.4319], ["O", 0.9275, 0.4393, 0.1862], ["O", 0.3439, 0.6666, 0.6809], ["O", 0.164, 0.1335, 0.0288], ["O", 0.5879, 0.8168, 0.2231], ["O", 0.4097, 0.6614, 0.9471], ["O", 0.6164, 0.6633, 0.0571], ["O", 0.8455, 0.5666, 0.5731], ["O", 0.4421, 0.1388, 0.9307], ["O", 0.0834, 0.5387, 0.4104], ["O", 0.6716, 0.899, 0.9598], ["O", 0.2389, 0.0562, 0.7492], ["O", 0.5436, 0.0358, 0.3641], ["O", 0.7992, 0.8736, 0.2223], ["O", 0.8393, 0.6539, 0.0885], ["Lu", 0.9176, 0.8683, 0.3984], ["O", 0.5225, 0.0124, 0.1221], ["O", 0.6501, 0.6138, 0.3177], ["Ti", 0.3998, 0.0378, 0.7751], ["Ti", 0.6402, 0.9756, 0.2385], ["O", 0.7365, 0.1086, 0.1751], ["O", 0.0226, 0.7866, 0.5372], ["O", 0.1583, 0.4807, 0.1928], ["O", 0.1388, 0.3049, 0.4681], ["O", 0.2393, 0.2482, 0.2386], ["O", 0.2879, 0.0015, 0.2628], ["O", 0.783, 0.0182, 0.4033], ["O", 0.3372, 0.5713, 0.4478], ["O", 0.8119, 0.3207, 0.6912], ["O", 0.9659, 0.1027, 0.7824], ["Lu", 0.26, 0.7512, 0.8532], ["Lu", 0.6209, 0.1683, 0.0335], ["O", 0.4755, 0.4363, 0.0084], ["O", 0.5471, 0.4029, 0.7397], ["O", 0.2532, 0.0825, 0.5009], ["O", 0.4284, 0.8797, 0.8376], ["Lu", 0.2549, 0.4143, 0.3526], ["O", 0.5033, 0.8047, 0.4728], ["Lu", 0.633, 0.2219, 0.7106], ["Lu", 0.8177, 0.2964, 0.2603], ["Lu", 0.1297, 0.4593, 0.8263], ["Lu", 0.3978, 0.3234, 0.8649], ["O", 0.4353, 0.191, 0.7091], ["O", 0.8636, 0.6681, 0.3342], ["O", 0.9411, 0.9608, 0.982], ["O", 0.2903, 0.4005, 0.7245], ["Lu", 0.9621, 0.7083, 0.7025], ["O", 0.6135, 0.6684, 0.8024], ["O", 0.7383, 0.1834, 0.8818], ["Lu", 0.4992, 0.7701, 0.6712], ["Lu", 0.1969, 0.8481, 0.1828], ["O", 0.244, 0.8366, 0.4873]]}, "structure_after_r2scan": {"lattice_angstrom": [[11.102, 0.16, -0.119], [0.16, 11.215, -0.41], [-0.119, -0.41, 11.084]], "sites_fractional": [["Lu", 0.42, 0.4999, 0.6214], ["O", 0.691, 0.7621, 0.5759], ["O", 0.638, 0.3618, 0.3129], ["Lu", 0.9941, 0.421, 0.535], ["Ti", 0.7418, 0.7107, 0.226], ["O", 0.3868, 0.334, 0.4849], ["O", 0.082, 0.5634, 0.6622], ["Ti", 0.7193, 0.629, 0.4797], ["O", 0.1956, 0.6299, 0.9457], ["O", 0.0435, 0.9649, 0.2514], ["O", 0.1015, 0.8271, 0.7711], ["Ti", 0.5728, 0.5828, 0.923], ["O", 0.2424, 0.3895, 0.9733], ["O", 0.8092, 0.8051, 0.8022], ["Lu", 0.1074, 0.3098, 0.0939], ["Lu", 0.8034, 0.9945, 0.8272], ["Ti", 0.5582, 0.3913, 0.1713], ["O", 0.6456, 0.2105, 0.5194], ["Lu", 0.2546, 0.26, 0.6035], ["Lu", 0.5244, 0.2397, 0.3844], ["O", 0.5057, 0.9887, 0.6565], ["Lu", 0.3316, 0.1108, 0.1165], ["Lu", 0.1201, 0.1309, 0.3447], ["O", 0.5899, 0.5452, 0.5325], ["O", 0.4874, 0.2478, 0.1606], ["O", 0.9837, 0.3475, 0.9227], ["O", 0.9407, 0.6033, 0.888], ["Lu", 0.1104, 0.9961, 0.9056], ["O", 0.7071, 0.3542, 0.0883], ["O", 0.3353, 0.718, 0.2127], ["O", 0.9818, 0.1908, 0.1961], ["O", 0.8809, 0.3005, 0.4296], ["Lu", 0.1787, 0.6755, 0.5392], ["Lu", 0.5353, 0.8467, 0.0225], ["O", 0.0573, 0.7288, 0.252], ["Ti", 0.0255, 0.5712, 0.2475], ["O", 0.0739, 0.31, 0.6928], ["O", 0.7487, 0.0353, 0.6467], ["Lu", 0.1121, 0.9555, 0.6077], ["Lu", 0.4521, 0.6551, 0.3463], ["O", 0.4215, 0.4799, 0.2359], ["Lu", 0.8324, 0.1455, 0.5158], ["Lu", 0.6993, 0.4628, 0.6914], ["Lu", 0.9002, 0.0234, 0.1445], ["Ti", 0.9562, 0.2537, 0.7796], ["O", 0.997, 0.0443, 0.4817], ["Lu", 0.8493, 0.473, 0.0056], ["O", 0.7099, 0.4877, 0.8794], ["O", 0.2435, 0.9007, 0.0131], ["Lu", 0.642, 0.9343, 0.5175], ["Lu", 0.8495, 0.765, 0.9817], ["Lu", 0.3214, 0.5594, 0.075], ["Lu", 0.3577, 0.9579, 0.4357], ["O", 0.9461, 0.4259, 0.1778], ["O", 0.335, 0.6875, 0.6773], ["O", 0.1721, 0.145, 0.0087], ["O", 0.5977, 0.8218, 0.2287], ["O", 0.4334, 0.6825, 0.9693], ["O", 0.6671, 0.6951, 0.0173], ["O", 0.8338, 0.5545, 0.5788], ["O", 0.4352, 0.1334, 0.9356], ["O", 0.0672, 0.5398, 0.4044], ["O", 0.69, 0.9541, 0.9812], ["O", 0.2433, 0.0101, 0.7603], ["O", 0.5336, 0.0356, 0.3753], ["O", 0.8144, 0.86, 0.1859], ["O", 0.8614, 0.628, 0.1349], ["Lu", 0.9445, 0.8644, 0.3767], ["O", 0.514, 0.0123, 0.1345], ["O", 0.6416, 0.6098, 0.3074], ["Ti", 0.3985, 0.0359, 0.7904], ["Ti", 0.6407, 0.9808, 0.2517], ["O", 0.7298, 0.1185, 0.1975], ["O", 0.0003, 0.7965, 0.549], ["O", 0.1651, 0.5002, 0.1871], ["O", 0.1399, 0.3127, 0.4547], ["O", 0.2377, 0.2493, 0.2322], ["O", 0.2789, 0.006, 0.2678], ["O", 0.7692, 0.9836, 0.3903], ["O", 0.3241, 0.5703, 0.4577], ["O", 0.8296, 0.3001, 0.6855], ["O", 0.978, 0.0909, 0.7782], ["Lu", 0.2747, 0.7631, 0.858], ["Lu", 0.6196, 0.1403, 0.0296], ["O", 0.4927, 0.4577, 0.9988], ["O", 0.542, 0.3688, 0.7238], ["O", 0.2369, 0.0876, 0.5155], ["O", 0.4481, 0.8779, 0.8422], ["Lu", 0.2548, 0.4173, 0.3478], ["O", 0.4788, 0.8086, 0.4786], ["Lu", 0.6016, 0.181, 0.6972], ["Lu", 0.8235, 0.3022, 0.2475], ["Lu", 0.1215, 0.4872, 0.8385], ["Lu", 0.3961, 0.3287, 0.8696], ["O", 0.3996, 0.1861, 0.7189], ["O", 0.8275, 0.7091, 0.3709], ["O", 0.9438, 0.9424, 0.9754], ["O", 0.2929, 0.42, 0.735], ["Lu", 0.9458, 0.7071, 0.7065], ["O", 0.5572, 0.6123, 0.7616], ["O", 0.7002, 0.163, 0.8634], ["Lu", 0.505, 0.7748, 0.6729], ["Lu", 0.1953, 0.8455, 0.1864], ["O", 0.2177, 0.8468, 0.4794]]}, "run_times": ["r²SCAN and HSE06 on the channel's crystal in our DFT code (8 atoms): 26 s on 16 vCPUs (Intel Xeon).", "melt, quench and vibrations of the glass with PET-MAD, 6 runs (104 atoms): 2,195 to 2,573 s each on 4 vCPUs (AMD EPYC).", "r²SCAN relaxation of the glass in our DFT code, 6 runs (104 atoms): 209 to 984 s each on 16 vCPUs (AMD EPYC, Intel Xeon).", "levels of the glass in our DFT code, once with HSE06 and twice with dielectric-dependent PBE0, 6 runs (104 atoms): 580 to 1,068 s each on 16 vCPUs (AMD EPYC, Intel Xeon).", "melt and quench of the insulator on the channel with PET-MAD, 10 runs (221 atoms): 484 to 1,333 s each on 16 vCPUs (AMD EPYC, Intel Xeon).", "r²SCAN relaxation of the stack in our DFT code, 10 runs (221 atoms): 164 to 284 s each on 16 vCPUs (AMD EPYC)."]}